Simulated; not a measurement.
{"formula": "PbAcO2Br", "space_group": "I4mm", "property": "band gap under pressure", "method": {"name": "r²SCAN+rVV10, from cells of slightly less and more volume with the shape and atoms relaxed, at 0 K", "program": "dft", "known_error": "In our tests of r²SCAN on nine mostly stiff crystals without moments, the gap's dE/d ln V was on average 1.0 eV from the measured one and its dE/dP 7 meV per GPa, though a soft crystal's error per GPa can be many times that."}, "notes": ["Its molecules, chains or layers are only weakly bound to one another, so the modulus, and any slope per GPa, is rough.", "The slopes leave out spin–orbit coupling, which can change them.", "The remaining notes are on the crystal's structure and ground state.", "The gap in r²SCAN+rVV10 is typically 20 to 30% too narrow, by our tests.", "With spin–orbit coupling a gap in r²SCAN+rVV10 is usually too narrow, so it needn't be nearer the real one than the gap without."], "caution": "Some of these results are doubtful; see the notes after them.", "structure": {"cell": {"a": 4.176, "c": 12.914}, "sites": [["Pb", "2a", 0, 0, 0], ["Ac", "2a", 0, 0, 0.3165], ["O", "4b", 0, 0.5, 0.4106], ["Br", "2a", 0, 0, 0.6788]], "relaxed_in": "r²SCAN+rVV10", "starting_structure": "a calculated one from the Alexandria database"}, "values": {"gap_slope_with_pressure_meV_per_GPa": -27.7, "gap_slope_with_log_volume_eV": 0.86, "least_direct_gap_slope_with_log_volume_eV": -0.97, "hydrostatic_bulk_modulus_GPa": 31.0}, "ground_state": {"method": "r²SCAN+rVV10", "program": "dft", "energy_above_hull_meV_per_atom": 23, "band_gap_eV": 2.96, "band_gap_with_spin_orbit_eV": 2.77, "magnetic_order": "none"}, "notes_on_the_results": {"notes": ["With 2% less and more volume (steps of 0.02 in ln V), and the shape and atoms relaxed, the pressure changes by +0.68 and −0.56 GPa, which is a bulk modulus of 31.0 GPa. Each 1% of volume changes a by 0.10% and c by 0.81%.", "The r²SCAN+rVV10 gap changes by −16 meV when squeezed and by +19 meV when stretched, so dE/d ln V is 0.86 eV and dE/dP is −27.7 meV per GPa.", "The least direct gap changes by +22 meV when squeezed and by −17 meV when stretched, so its dE/d ln V is −0.97 eV and its dE/dP is 31.2 meV per GPa.", "A slope of under 1 eV in the volume is within the method's error, so even its sign is unsure."]}, "run_times": {"this_property": ["r²SCAN+rVV10 relaxation in a fixed cell, 5 runs (5 atoms, 400 k-points): from 16 s (1 step) to 59 s (6 steps) on 4 vCPUs (AMD EPYC), summing to 2.9 min.", "r²SCAN+rVV10 single point with band energies, 3 runs (5 atoms, bands at 40 k-points): from 8 s (100 k-points) to 8 s (72 k-points) on 4 vCPUs (AMD EPYC), summing to 24 s.", "Together these used 13 vCPU-minutes."]}}